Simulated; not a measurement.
{"formula": "YPaS4", "space_group": "C2/m", "property": "orbital make-up of the electronic states", "method": {"name": "r²SCAN+rVV10, with Löwdin's projections of the states", "program": "our DFT code", "known_error": "In our tests on 61 crystals, our DFT code and VASP agreed within 0.05 eV on a centre and 1 point on a share nine times in ten, but another choice of orbitals often changes a share by 10 to 60% of itself, and typically moves a centre by 0.1 eV, or by 0.3 for an early metal's d and 0.7 for a metal's p."}, "notes": ["Our DFT code projects the states on free atoms' orbitals, made orthogonal by Löwdin's method, and our own script averages over energy, so counts and shares are approximate.", "A shell's centre is the mean energy of the middle 80% of its filled states, over all its element's atoms, and its marks are the means around their 10% and 90% points. Its count includes its share of the bonds, so a formally empty shell has one too.", "In reality the 5f states of Pa are much changed by spin–orbit coupling and by correlation, which are left out, so their figures are only a rough guide.", "The shares of the highest filled and the lowest empty state are means over any states that are degenerate with them. Those within 0.3 eV can differ, since a flatter band nearby can outweigh that state.", "The rest of the states lies in shells that aren't named, such as most elements' outer s, or in no orbital, as between the atoms. Most metals' empty p shells aren't projected on, so their neighbours' counts and shares take in part of that weight.", "The d shells of Y and Pa are wide enough to take in part of the neighbours' states, so their weight in the filled states can be too high.", "The remaining notes are on the crystal's structure and ground state.", "Few compounds of Pa have been made, so a missing competing phase is likelier than usual.", "The gap in r²SCAN+rVV10 is typically 20 to 30% too narrow, by our tests.", "With spin–orbit coupling a gap in r²SCAN+rVV10 is usually too narrow, so it needn't be nearer the real one than the gap without."], "values": {"filled_shells": {"Y 4d": {"electrons_per_atom": 1.7, "centre_eV": null, "lower_mark_eV": null, "upper_mark_eV": -1.2}, "Pa 6d": {"electrons_per_atom": 2.7, "centre_eV": null, "lower_mark_eV": null, "upper_mark_eV": -1.6}, "Pa 5f": {"electrons_per_atom": 1.6, "centre_eV": -1.34, "lower_mark_eV": -3.5, "upper_mark_eV": -0.7}, "S 3p": {"electrons_per_atom": 4.5, "centre_eV": -1.88, "lower_mark_eV": -3.2, "upper_mark_eV": -0.8}}, "shares_within_0.3_eV_of_the_valence_band_top_percent": {"S 3p": 92, "Pa 5f": 4, "Pa 6d": 2, "Y 4d": 1, "the rest": 2}, "shares_within_0.3_eV_of_the_conduction_band_bottom_percent": {"Pa 5f": 92, "Y 4d": 3, "S 3p": 2, "Pa 6d": 2, "the rest": 1}, "shares_of_the_highest_filled_state_percent": {"S 3p": 96, "Pa 6d": 2, "the rest": 1}, "shares_of_the_lowest_empty_state_percent": {"Pa 5f": 89, "Y 4d": 8, "S 3p": 2, "the rest": 1}}, "structure": {"cell": {"a": 13.588, "b": 4.046, "c": 6.868, "beta": 121.12}, "sites": [["Y", "2a", 0, 0, 0], ["Pa", "2d", 0, 0.5, 0.5], ["S", "4i", 0.1202, 0, 0.7772], ["S", "4i", 0.3824, 0, 0.7013]], "relaxed_in": "r²SCAN+rVV10", "starting_structure": "a calculated one from the Alexandria database"}, "ground_state": {"method": "r²SCAN+rVV10", "program": "our DFT code", "energy_above_hull_meV_per_atom": 53, "magnetic_order": "none"}, "notes_on_the_results": {"notes": ["Part of Y 4d lies far down, among the s bands, which pull its lower mark down to −11.2 eV, and can pull its centre too, which comes out at −3.02 eV, so neither is given as a value.", "Part of Pa 6d lies far down, among the s bands, which pull its lower mark down to −11.8 eV, and can pull its centre too, which comes out at −4.20 eV, so neither is given as a value.", "Energies are from the valence-band top, and states are counted down to −12 eV, or −17 for Y 4d, Pa 6d and S 3p. A shell may have gaps between its marks, so its centre is a mean and needn't be a level. Weight in a distant band can pull a mark far out, and the centre too."]}, "run_times": {"this_property": ["Our DFT code, r²SCAN+rVV10 single point with density of states (6 atoms, 245 k-points, 2,250-point k-mesh for the density of states): 47 s on 16 vCPUs (Intel Xeon)."]}}